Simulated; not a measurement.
{"formula": "NaPdH3", "space_group": "Pm-3m", "property": "optical response and colour of a metal", "method": {"name": "r²SCAN", "program": "dft", "known_error": "In our tests on 21 metals, its reflectance near 633 nm missed the measured one by 4 percentage points in the median, but by 19 to 28 in copper, TiN and AuAl₂, and in an earlier test by 38 in VN."}, "notes": ["The spectrum is that of independent particles, without local fields or spin–orbit coupling. The free electrons' damping isn't calculated, but taken as 0.1 eV. The transitions between bands are smeared by 0.1 eV, and their lifetimes, which would smooth peaks and dips, are left out.", "A reflectance is a flat surface's at normal incidence, and the colour is that of its mirror reflection in daylight. They and ε are means over polarisations. The film is free-standing and has that mean ε, and the sunlight is AM1.5G. The sphere is far smaller than the wavelength, and a value for a range is a mean over photon energy. The dip is the lowest clear local minimum from 390 to 750 nm, and its place is only rough.", "The lowest plasmon is taken as the first energy at which ε₁ rises through zero with an ε₂ under 2, or under 5 if that zero is sharp. The strongest peak of energy loss can lie far higher."], "values": {"unscreened_plasma_energy_of_free_electrons_eV": 6.83, "lowest_plasmon_eV": 4.46, "interband_onset_eV": null, "width_of_clear_window_above_plasmon_eV": 0.4, "reflectance_percent": {"450 nm": 77, "550 nm": 73, "633 nm": 58, "650 nm": 56}, "permittivity_at_633_nm": {"ε1": -6.0, "ε2": 15}, "dip_in_reflectance": {"wavelength_nm": 690, "reflectance_percent": 54}, "interband_ε2": {"0.5 eV": 3.6, "0.75 eV": 3.9, "1 eV": 4.3, "1.25 eV": 5.1, "1.5 eV": 6.4, "2 eV": 15, "3 eV": 2.1, "5 eV": 1.2}, "plasmonic_quality_−ε1/ε2_at_633_nm": 0.39, "colour_CIELAB": {"L*": 87, "a*": -6, "b*": -5, "C*": 8}, "sunlight_absorbed_by_an_opaque_piece_percent": 24, "daylight_through_a_10_nm_film_percent": 32, "absorption_of_a_small_sphere_in_water_um2_per_um3": {"400 to 700 nm": 27, "700 to 1350 nm": 7.5}, "mean_interband_ε2_from_800_to_2500_nm": 4.6}, "structure": {"cell": {"a": 3.578}, "sites": [["Na", "1a", 0, 0, 0], ["Pd", "1b", 0.5, 0.5, 0.5], ["H", "3c", 0, 0.5, 0.5]], "relaxed_in": "r²SCAN", "starting_structure": "a calculated one, made by putting other elements into a structure from the Materials Project or the Crystallography Open Database and relaxing it with the learned potential PET-OMat"}, "ground_state": {"method": "r²SCAN", "program": "dft", "energy_above_hull_meV_per_atom": 0, "magnetic_order": "none"}, "notes_on_the_results": {"notes": ["With the transitions between bands, the lowest plasmon lies at 4.46 eV, where the mean ε₁ rises through zero and ε₂, with the free electrons' part, is 0.56.", "Up to 8 eV, the mean ε₂ of the transitions between bands has local peaks of 15 at 2.0 eV and 2.9 at 5.7 eV. It is already over 1 at 0.3 eV, the lowest energy that is looked at, so no onset is given. But it falls under 1 higher up. Counting only energies below 5 eV, it stays there longest from 3.65 eV, and that stretch ends at 4.86 eV. It stays under 1 from the plasmon up to 4.86 eV, which is a clear window of 0.40 eV.", "Between 0.5 and 5 eV, a small sphere of it in water absorbs with its most prominent peak at 3.45 eV, where its cross-section for each volume is 279 μm² per μm³ and ε is −3.3 + 1.3i. The sphere's plasmon needs ε₁ near −3.5 and a small ε₂."]}, "run_times": {"this_property": ["r²SCAN single point with independent-particle optics (5 atoms, 1,372 k-points, 38 bands, k·p interpolation between the k-points): 25 s on 4 vCPUs (Intel Xeon)."]}}